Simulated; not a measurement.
{"formula": "Ba2Ag6AuZn", "space_group": "C2/m", "property": "plasma frequency and Fermi velocity", "method": {"name": "r²SCAN", "program": "The DFT code and BoltzTraP2 26.3.1", "known_error": "In our tests on 28 metals, its plasma frequencies missed the measured ones by 13% in the median and were mostly too high, most of all in the magnets Fe and FeSn, at 1.7 and 2.6 times the measured."}, "notes": ["BoltzTraP2 interpolated the bands from 1707 irreducible k-points. The sums over the Fermi surface are at 300 K, without spin–orbit coupling. The plasma frequency is Drude's, unscreened. All electrons are taken to have one mean free path λ, which isn't calculated. Correlations that make electrons heavier are left out."], "values": {"plasma_frequency_eV": 3.48, "rms_fermi_velocity_1e5_m_per_s": 5.04, "resistivity_times_mean_free_path_1e-16_ohm_m2": 22.2, "lowest_plasma_frequency_eV": 2.31, "highest_plasma_frequency_eV": 4.07, "resistivity_times_mean_free_path_along_best_axis_1e-16_ohm_m2": 16.1, "resistivity_times_mean_free_path_along_worst_axis_1e-16_ohm_m2": 43.2}, "structure": {"cell": {"a": 13.127, "b": 5.621, "c": 9.142, "beta": 131.41}, "sites": [["Ba", "4i", 0.2668, 0, 0.817], ["Ag", "4i", 0.2504, 0, 0.4049], ["Ag", "8j", 0.0202, 0.2477, 0.2833], ["Au", "2a", 0, 0, 0], ["Zn", "2d", 0, 0.5, 0.5]], "relaxed_in": "r²SCAN", "starting_structure": "a calculated one from the Alexandria database"}, "ground_state": {"method": "r²SCAN", "program": "dft", "energy_above_hull_meV_per_atom": 92, "magnetic_order": "none"}, "notes_on_the_results": {"notes": ["The plasma frequency is 4.07 eV along b, 3.78 at 11° from c and 2.31 at 11° from the normal to the bc plane, with a root mean square of 3.48. On their own k-mesh, these sums have 0.46 states per eV and atom at the Fermi level.", "The resistivity times λ is 16.1 × 10⁻¹⁶ Ω m² along b, 20.0 at 11° from c and 43.2 at 11° from the normal to the bc plane, with a harmonic mean of 22.2."]}, "run_times": {"this_property": ["r²SCAN single point with band energies, 8 runs (10 atoms, 180 k-points): from 22 s (bands at 238 k-points) to 75 s (bands at 853 k-points) on 16 vCPUs (Intel Xeon), summing to 5.8 min.", "BoltzTraP2, band interpolation and Boltzmann transport, 4 runs (10 atoms, 5 bands): from 4 s (86 irreducible k-points) to 10 s (1,707 irreducible k-points) on 4 vCPUs (AMD EPYC), summing to 22 s.", "Together these used 95 vCPU-minutes."]}}